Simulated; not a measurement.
{"formula": "Na3LiP2O7", "space_group": "C222_1", "property": "large polarons", "method": {"name": "r²SCAN, by Fröhlich's model and Feynman's solution of it, from the band masses, the Born charges and the vibrations at Γ", "program": "dft", "known_error": "In our tests on six simple semiconductors and halides, the electrons' coupling lay within 20% of the value that follows from measurements in five (listed by Devreese, arXiv:cond-mat/0004497) and was half of it in CuCl (whose measured phonon we took from memory), and holes, edges of d or f bands and compounds of Pb, Bi or Po weren't tested."}, "notes": ["Masses are in electron masses, at the polar phonons' energy from each band edge, and α is the Fröhlich coupling. The model leaves out short-range forces, which can trap a carrier whatever its α.", "Here k is in the reciprocal vectors of the cell that is given.", "The remaining notes are on the crystal's structure and ground state.", "The gap in r²SCAN is typically 20 to 30% too narrow, by our tests."], "caution": "Some of these results are doubtful; see the notes after them.", "structure": {"cell": {"a": 5.485, "b": 9.108, "c": 12.2}, "sites": [["Na", "4a", 0.1544, 0, 0], ["Na", "8c", 0.1271, 0.3268, 0.8802], ["Li", "4b", 0, 0.0399, 0.25], ["P", "8c", 0.1419, 0.3326, 0.1481], ["O", "4b", 0, 0.4097, 0.25], ["O", "8c", 0.0429, 0.3254, 0.4442], ["O", "8c", 0.147, 0.0621, 0.6276], ["O", "8c", 0.227, 0.1821, 0.1871]], "relaxed_in": "r²SCAN", "starting_structure": "a calculated one from the Materials Project"}, "values": {"electron_frohlich_coupling": 3.91, "electron_polaron_binding_meV": 196, "electron_polaron_mass_m_e": 1.3, "hole_frohlich_coupling": 14.6, "hole_polaron_binding_meV": null, "hole_polaron_mass_m_e": null, "mean_longitudinal_polar_phonon_meV": 47}, "ground_state": {"method": "r²SCAN", "program": "dft", "energy_above_hull_meV_per_atom": 0, "magnetic_order": "none"}, "notes_on_the_results": {"notes": ["ε∞ is 2.32 and ε₀ is 7.35, and 1/ε∞ − 1/ε₀, as a mean over directions, is 0.293. The longitudinal polar modes that screen most lie between 13 and 147 meV. One mean stands for them only roughly.", "Electrons, at Γ: the conductivity mass is 0.52, and α uses ⟨√m⟩² = 0.52. Summed over the polar modes, α is 3.91, and with a mean phonon of 47 meV the length √(ħ/2mω) is 12.5 Å. The polaron is bound by 196 meV, and its mass is 1.3.", "Holes, at the zone-boundary point k = (0, 1, 0): the conductivity mass is 6.8, and α uses ⟨√m⟩² = 7.2. Summed over the polar modes, α is 14.63, and with a mean phonon of 47 meV the length √(ħ/2mω) is 3.3 Å. The polaron is bound by 1210 meV, and its mass is 5400. The polaron's binding and mass count as no value, since so strongly coupled a carrier may well trap itself and hop, which a large polaron's model doesn't describe."]}, "run_times": {"this_property": ["r²SCAN DFPT Γ-point phonons, permittivity and Born charges with their ground state (26 atoms, 30 k-points, further k-points of its own for the field's response): 64 s on 16 vCPUs (AMD EPYC).", "r²SCAN single point with band energies, 2 runs (26 atoms, 30 k-points, bands at 56 k-points): 14 to 17 s each on 16 vCPUs (AMD EPYC).", "Together these used 25 vCPU-minutes."]}}